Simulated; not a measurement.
{"formula": "K2Na2CeO4", "space_group": "C2/m", "property": "relaxed structure and formation energy", "method": {"name": "r²SCAN", "program": "dft", "known_error": "On oxides and halides in our tests, it missed measured formation enthalpies by 0.07 eV per atom and volumes by 1% on average. Its competing phases and elements may have used any of our builds. Put on one zero, their energies agreed within 0.13 meV per atom in nine of ten, but about one magnetic run in fifty ended in another state."}, "notes": ["A learned potential took the relaxation's first steps, and DFT finished it. No distortion of lower symmetry was looked for, except any that an order of spins or orbitals brings, so the crystal may be unstable against one.", "The hull is built from a list of measured and predicted phases of these elements, in the same method. Most of those were relaxed by a learned potential and then loosely by DFT, which in a few left the potential's cell as it was.", "A label such as O1 counts that element's sites, in the structure's order.", "The formation energy is relative to bcc K, bcc Na, fcc Ce and O₂ molecules.", "Our list of phases has no other structure of this formula, so none was compared.", "The gap in r²SCAN is typically 20 to 30% too narrow, by our tests."], "structure": {"cell": {"a": 12.542, "b": 3.656, "c": 8.759, "beta": 127.1}, "sites": [["K", "4i", 0.1822, 0, 0.7928], ["Na", "4i", 0.3536, 0, 0.6153], ["Ce", "2a", 0, 0, 0], ["O", "4i", 0.198, 0, 0.2833], ["O", "4i", 0.4375, 0, 0.0997]], "relaxed_in": "r²SCAN", "before_relaxation": {"source": "a calculated one from the Alexandria database", "space_group": "C2/m", "cell": {"a": 12.671, "b": 3.685, "c": 8.874, "beta": 127.16}, "sites": [["K", "4i", 0.1828, 0, 0.7927], ["Na", "4i", 0.3552, 0, 0.6167], ["Ce", "2a", 0, 0, 0], ["O", "4i", 0.1974, 0, 0.2831], ["O", "4i", 0.4373, 0, 0.0972]]}}, "values": {"formation_energy_eV_per_atom": -2.206, "energy_above_hull_meV_per_atom": 8, "cohesive_energy_eV_per_atom": 4.34, "band_gap_eV": 2.58, "gap_is_direct": false, "least_direct_gap_eV": 2.6, "density_g_per_cm3": 3.4, "volume_Å3_per_atom": 17.8, "magnetic_order": "none", "dimensions_of_bonding": 3, "is_polar": false, "nearest_neighbours_Å": {"Ce–O": 2.21, "Na–O": 2.28, "K–O": 2.66}, "neighbours": {"K": "5 O (1 at 2.66, 2 at 2.69 and 2 at 2.86 Å)", "Na": "4 O (1 at 2.28, 2 at 2.29 and 1 at 2.33 Å) [NaO₄, with angles of 89, 105, 106 and 156°]", "Ce": "6 O (2 at 2.21 and 4 at 2.35 Å) [CeO₆ octahedron, angles 78 to 102°]", "O1": "1 Ce at 2.21 Å, 3 Na (2 at 2.29 and 1 at 2.33 Å) and 2 K at 2.69 Å", "O2": "1 Na at 2.28 Å, 2 Ce at 2.35 Å and 3 K (1 at 2.66 and 2 at 2.86 Å)"}, "shortest_distances_of_other_pairs_Å": {"Na–Na": 2.8, "Na–Ce": 3.26, "K–Na": 3.33, "K–K": 3.46, "Ce–Ce": 3.66, "K–Ce": 3.68}, "lowest_mixture_of_other_formulas": [{"formula": "K2CeO3", "space_group": "C2/m", "share_of_atoms": 0.667, "formation_energy_eV_per_atom": -2.642, "structure_is_by_analogy": true}, {"formula": "Na2O", "space_group": "Fm-3m", "share_of_atoms": 0.333, "formation_energy_eV_per_atom": -1.356, "structure_is_from": "the Materials Project"}], "energy_above_that_mixture_meV_per_atom": 8}, "notes_on_the_results": {"notes": ["Through its 4 O, Na shares edges with 2 Na and 2 Ce, and corners with 2 Na (Na–O–Na 106°) and 1 Ce. Through its 6 O, Ce shares edges with 4 Na and 2 Ce, and corners with 2 Na. That count leaves out K.", "No moments survive from a start with parallel spins.", "The band gap is indirect, from a point near k = (0, 0.22, 0) to the zone-boundary point k = (0, 0, 0.5). The least direct gap lies at the zone-boundary point k = (1, 0, −0.5). Here k is in the reciprocal axes of the conventional cell."]}, "run_times": {"relaxation_and_ground_state": ["The learned potential PET-MAD, first guess at the structure, which DFT may not use (9 atoms): 12 s on 4 vCPUs (Intel Xeon).", "r²SCAN single point, 2 runs (9 atoms): 14 s (60 k-points, spin-polarised) and 15 s (240 k-points) on 4 vCPUs (AMD EPYC).", "r²SCAN relaxation (9 atoms, 60 k-points, 6 steps): 16 s on 4 vCPUs (AMD EPYC).", "r²SCAN single point with band energies, 2 runs (9 atoms, 60 k-points): 11 s (bands at 40 k-points) and 14 s (bands at 139 k-points) on 4 vCPUs (AMD EPYC).", "Together these used 5.5 vCPU-minutes."]}}